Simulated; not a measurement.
{"material": "amorphous Si₄₁B₂₉Ca₁₆Y₁₄ oxide", "family": "silicate glasses and oxynitrides", "design": {"base": "Si", "second": "Y", "second_percent": 14, "third": "B", "third_percent": 29, "fourth": "Ca", "fourth_percent": 16, "nitrogen": 0}, "nominal_atomic_percent": {"B": 11.05, "Ca": 6.1, "O": 61.9, "Si": 15.62, "Y": 5.33}, "method": "One cell of this glass, which learned potentials quenched from the melt and DFT then relaxed. One cell's values scatter about the glass's. Springs kept the hot anions from pairing. So fast a quench leaves more disorder than a real glass has, and the composition may really crystallise or unmix. VASP then calculated the cells in r²SCAN+rVV10 at one k-point, without spin. A cell counts as relaxed if no force is over 0.15 eV/Å. A learned potential proposes how the ions follow a strain or a field, and directions in which it slides are pinned. That can leave one cell's modulus a fifth too high. The moduli are Voigt's averages, an upper bound. Neighbours are counted within 1.32 times the cation's usual distance to its three nearest anions, and their means are over the cations. The mean bond length averages each kind of bond's median. The formation energy is from the elements' crystals and molecules, whose runs had their own cutoff and k-meshes, with no correction. The electrons' responses are plain r²SCAN's. The spectrum is of independent electrons on a finer mesh, with the empty bands raised by HSE06's shift. Tauc's line is fitted where α is 30,000 to 200,000 per cm, and no gap is given where it ends well below the cells' lowest transitions. The index is at 633 nm, from ε∞ in a finite field, with that spectrum's dispersion.", "check_against_measurements": {"summary": "Against measurements on dense films and bulk glasses of oxides and oxynitrides, this method's mean error, and its root-mean-square error in a change, were: density 1% low and 5% (45 cases); Young's modulus 18% low and 21% (29 cases); index 1% high and 3% (34 cases); dielectric constant κ 3% low and 37% (76 cases); Tauc gap 13% low and 23% (31 cases, and 1 with no value). Over amorphous materials of all sorts, they were 1% high and 2% for 50 bond lengths, and 1% high and 13% for 53 coordination numbers. No formation energy or thermal conductivity was compared.", "properties": {"density": {"bar": "met", "least_change_taken_as_resolved": "12%"}, "Young's modulus": {"bar": "missed, with an error in a change of 21% (23% among films), against a bar of 11% and 64% for predicting no change", "least_change_taken_as_resolved": "26%"}, "refractive index": {"bar": "missed, with an error in a change of 4.1% among films, against a bar of 3.5% and 19% for predicting no change", "least_change_taken_as_resolved": "7%"}, "dielectric constant κ": {"bar": "missed, with an error in a change of 37% (45% among films), against a bar of 15% and 90% for predicting no change", "least_change_taken_as_resolved": "57%"}, "Tauc gap": {"bar": "missed, with an error in a change of 23%, against a bar of 9% and 39% for predicting no change", "least_change_taken_as_resolved": "26%"}, "mean bond length": {"bar": "missed, with an error in a change of 2.7% among films, against a bar of 2% and 22% for predicting no change", "least_change_taken_as_resolved": "4%"}, "mean coordination number": {"bar": "missed, with an error in a change of 13% (15% among films), against a bar of 10% and 69% for predicting no change", "least_change_taken_as_resolved": "17%"}}}, "atoms_in_the_cell": {"B": 11, "Ca": 6, "O": 62, "Si": 16, "Y": 5}, "density_g_per_cm3": 2.767, "youngs_modulus_gpa": 63.812, "mean_coordination": 4.421, "mean_bond_length_angstrom": 1.876, "formation_energy_ev_per_atom": -3.034, "bulk_modulus_gpa": 50.175, "shear_modulus_gpa": 24.771, "failures": [], "structure_from_the_learned_potential": {"cubic_cell_side_angstrom": 11.076, "positions_angstrom": {"B": [[9.27, 7.776, 1.931], [9.95, 2.713, 8.883], [1.942, 0.67, 7.727], [9.9, 7.835, 6.188], [2.822, 3.954, 1.772], [4.269, 8.298, 2.276], [7.404, 2.548, 10.897], [8.929, 2.418, 1.959], [9.284, 1.346, 4.257], [5.626, 8.77, 0.151], [3.769, 6.581, 0.551]], "Ca": [[0.431, 3.609, 0.345], [10.308, 10.741, 6.487], [4.471, 3.682, 10.281], [2.405, 3.89, 6.893], [7.0, 10.471, 6.525], [6.872, 5.907, 0.489]], "O": [[1.825, 4.874, 2.205], [4.155, 7.555, 8.293], [8.625, 8.587, 2.79], [3.488, 0.765, 3.504], [5.777, 0.501, 1.218], [9.932, 3.212, 1.791], [6.941, 9.908, 4.138], [9.785, 10.928, 1.81], [8.683, 10.779, 8.114], [6.559, 8.034, 10.573], [4.56, 1.306, 10.003], [9.046, 6.771, 10.058], [5.117, 6.7, 6.027], [1.248, 0.246, 2.296], [0.143, 9.33, 3.498], [9.764, 6.648, 5.399], [10.435, 0.602, 4.207], [2.367, 9.306, 5.089], [0.15, 4.813, 4.157], [10.616, 3.797, 9.291], [8.807, 1.462, 5.569], [6.753, 8.216, 7.538], [3.459, 9.536, 2.481], [4.618, 9.236, 6.455], [1.698, 1.921, 7.423], [2.761, 4.995, 4.634], [4.867, 9.757, 10.626], [3.164, 0.386, 0.746], [2.977, 6.969, 10.561], [4.711, 5.631, 0.375], [3.834, 3.612, 2.65], [0.261, 4.971, 6.761], [0.171, 5.849, 10.948], [5.535, 8.554, 1.528], [6.787, 3.732, 10.899], [5.929, 11.005, 8.26], [3.267, 4.987, 8.692], [1.048, 10.692, 7.679], [8.917, 8.897, 5.532], [9.965, 1.51, 9.59], [10.204, 8.182, 1.011], [9.128, 2.759, 7.761], [8.548, 1.806, 3.22], [3.548, 7.222, 1.741], [5.333, 5.363, 3.816], [6.871, 3.069, 6.358], [4.459, 3.329, 5.318], [5.559, 0.878, 5.545], [3.244, 0.115, 8.022], [8.025, 1.987, 0.976], [1.389, 7.091, 3.861], [9.119, 4.101, 5.486], [8.955, 6.432, 1.634], [7.119, 7.205, 4.398], [8.321, 10.438, 10.582], [4.703, 2.301, 7.64], [2.685, 3.43, 0.567], [7.448, 1.738, 9.774], [4.704, 7.986, 3.711], [1.67, 7.137, 8.334], [0.212, 8.456, 5.958], [9.701, 7.721, 7.591]], "Si": [[10.362, 5.154, 5.489], [4.145, 4.296, 4.064], [2.842, 11.073, 2.273], [8.582, 0.567, 9.519], [8.463, 2.908, 6.326], [1.07, 8.53, 4.535], [5.438, 2.328, 6.16], [5.255, 7.909, 7.127], [7.897, 8.611, 4.274], [5.546, 6.829, 4.464], [1.517, 5.502, 3.668], [4.649, 0.197, 0.154], [3.041, 6.539, 9.007], [4.686, 0.841, 8.44], [9.995, 6.695, 0.29], [10.938, 10.791, 2.847]], "Y": [[8.142, 8.638, 9.12], [2.427, 9.049, 7.291], [10.812, 6.007, 8.641], [4.509, 10.23, 4.444], [7.685, 10.768, 1.684]]}}, "structure_relaxed_by_dft": {"cubic_cell_side_angstrom": 11.046, "positions_angstrom": {"B": [[9.278, 7.759, 1.931], [9.94, 2.699, 8.856], [1.908, 0.68, 7.779], [9.877, 7.812, 6.17], [2.832, 3.934, 1.726], [4.245, 8.26, 2.293], [7.38, 2.541, 10.865], [8.892, 2.434, 1.944], [9.239, 1.362, 4.249], [5.629, 8.73, 0.164], [3.75, 6.55, 0.557]], "Ca": [[0.444, 3.542, 0.312], [10.28, 10.711, 6.463], [4.477, 3.686, 10.198], [2.377, 3.863, 6.865], [6.994, 10.449, 6.507], [6.871, 5.878, 0.519]], "O": [[1.83, 4.848, 2.161], [4.157, 7.531, 8.295], [8.612, 8.572, 2.772], [3.466, 0.769, 3.495], [5.729, 0.515, 1.265], [9.885, 3.24, 1.75], [6.922, 9.891, 4.11], [9.732, 10.935, 1.815], [8.675, 10.736, 8.094], [6.566, 7.995, 10.559], [4.565, 1.31, 9.988], [9.033, 6.718, 10.047], [5.114, 6.673, 6.028], [1.231, 0.272, 2.293], [0.124, 9.318, 3.477], [9.732, 6.631, 5.367], [10.4, 0.625, 4.203], [2.357, 9.299, 5.062], [0.153, 4.799, 4.109], [10.606, 3.784, 9.26], [8.749, 1.448, 5.561], [6.75, 8.197, 7.523], [3.436, 9.504, 2.469], [4.605, 9.215, 6.445], [1.661, 1.95, 7.555], [2.763, 5.007, 4.592], [4.884, 9.734, 10.61], [3.131, 0.364, 0.727], [2.95, 6.944, 10.545], [4.708, 5.616, 0.363], [3.838, 3.595, 2.618], [0.261, 4.95, 6.718], [0.204, 5.802, 10.918], [5.52, 8.501, 1.539], [6.772, 3.732, 10.865], [5.921, 10.981, 8.232], [3.233, 4.977, 8.654], [1.027, 10.664, 7.67], [8.896, 8.888, 5.52], [9.943, 1.498, 9.574], [10.209, 8.156, 0.996], [9.114, 2.747, 7.735], [8.519, 1.848, 3.22], [3.527, 7.175, 1.76], [5.344, 5.341, 3.8], [6.842, 3.094, 6.372], [4.436, 3.322, 5.296], [5.56, 0.887, 5.525], [3.223, 0.115, 8.034], [7.984, 1.975, 0.975], [1.371, 7.085, 3.806], [9.095, 4.074, 5.445], [8.97, 6.402, 1.657], [7.109, 7.189, 4.386], [8.282, 10.402, 10.566], [4.67, 2.297, 7.621], [2.706, 3.41, 0.517], [7.428, 1.732, 9.738], [4.678, 7.96, 3.727], [1.658, 7.137, 8.302], [0.217, 8.427, 5.934], [9.681, 7.691, 7.574]], "Si": [[10.333, 5.136, 5.441], [4.142, 4.283, 4.031], [2.82, 11.04, 2.263], [8.56, 0.555, 9.496], [8.433, 2.903, 6.312], [1.063, 8.515, 4.505], [5.42, 2.334, 6.148], [5.245, 7.892, 7.124], [7.887, 8.596, 4.254], [5.54, 6.804, 4.464], [1.517, 5.495, 3.616], [4.631, 0.202, 0.168], [3.021, 6.53, 8.987], [4.669, 0.835, 8.426], [10.0, 6.648, 0.304], [10.893, 10.785, 2.842]], "Y": [[8.141, 8.594, 9.106], [2.407, 9.032, 7.263], [10.792, 5.974, 8.609], [4.5, 10.215, 4.434], [7.635, 10.734, 1.687]]}}, "run_times": ["melt and quench on the learned potential PET-MAD-S 1.6 (with VASP's single points, to correct its pressure), 6 runs (97 to 100 atoms): 2,785 to 4,744 s each on 4 vCPUs (AMD EPYC, Intel Xeon).", "r²SCAN+rVV10 relaxation in VASP, 6 runs (97 to 100 atoms): 370 to 1,322 s each on 16 vCPUs (AMD EPYC).", "r²SCAN response to a field in VASP, 4 runs (97 to 100 atoms): 1,595 to 1,890 s each on 16 vCPUs (AMD EPYC).", "r²SCAN response to a field in VASP (again, by damped steps, as the Born charges had missed their sum rule), 2 runs (97 to 100 atoms): 1,454 to 1,822 s each on 16 vCPUs (Intel Xeon).", "r²SCAN+rVV10 force constants in VASP, 4 runs (97 to 100 atoms): 502 to 1,000 s each on 16 vCPUs (AMD EPYC).", "r²SCAN+rVV10 elastic constants in VASP, 5 runs (97 to 100 atoms): 1,059 to 1,430 s each on 16 vCPUs (AMD EPYC).", "HSE06 levels in VASP, 4 runs (97 to 100 atoms): 213 to 255 s each on 16 vCPUs (AMD EPYC, Intel Xeon).", "r²SCAN optical spectrum in VASP, 4 runs (97 to 100 atoms): 455 to 691 s each on 16 vCPUs (AMD EPYC).", "r²SCAN+rVV10 elastic constants in VASP, with no result: 1,892 s on 16 vCPUs (AMD EPYC)."]}